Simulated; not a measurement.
{"formula": "Ti8CoCu3", "space_group": "P4/mmm", "property": "magnetic moments under pressure", "method": {"name": "r²SCAN, from cells of slightly less and more volume with the shape and atoms relaxed, at 0 K", "program": "dft", "known_error": "In our tests of r²SCAN on three strongly magnetic metals, the net moment's fall with pressure was within 12% of the measured one in two of them, but three times too small in YFe₂, and in 29 crystals whose d ln m/d ln V was 1 or more, another meta-GGA found no magnetic order in half, and typically differed by a factor of two in the rest."}, "notes": ["The remaining notes are on the crystal's structure and ground state.", "r²SCAN puts the magnetic metals Cr, Fe and Co too low in energy beside many of their compounds, so one that has been made can seem unstable, most of all where that element is among its competing phases.", "r²SCAN can give a metal moments that are too large, or that the real one lacks, and can choose the wrong order."], "caution": "The crystal's structure or ground state is in some doubt; see the notes after the results.", "structure": {"cell": {"a": 2.947, "c": 20.743}, "sites": [["Ti", "2g", 0, 0, 0.1633], ["Ti", "2g", 0, 0, 0.3276], ["Ti", "2h", 0.5, 0.5, 0.0731], ["Ti", "2h", 0.5, 0.5, 0.4181], ["Co", "1a", 0, 0, 0], ["Cu", "1b", 0, 0, 0.5], ["Cu", "2h", 0.5, 0.5, 0.2455]], "relaxed_in": "r²SCAN", "starting_structure": "a calculated one, made by putting other elements into a structure from the Materials Project or the Crystallography Open Database and relaxing it with the learned potential PET-OMat"}, "values": {"log_moment_slope_with_log_volume": 2.37, "hydrostatic_bulk_modulus_GPa": 136}, "ground_state": {"method": "r²SCAN", "program": "dft", "energy_above_hull_meV_per_atom": 6, "magnetic_order": "antiferromagnetic", "kind_of_order_is_decided_in_this_method": false}, "notes_on_the_results": {"notes": ["With 2% less and more volume (steps of 0.02 in ln V), and the shape and atoms relaxed, in the same magnetic order, the pressure changes by +2.83 and −2.60 GPa, which is a bulk modulus of 136 GPa. Each 1% of volume changes a by 0.31% and c by 0.37%.", "The integral of the spin density's size, which is 0.16 μB per atom, changes by −4.67% when squeezed and by +4.80% when stretched, so d ln m/d ln V is 2.37.", "The remaining notes are on the crystal's structure and ground state.", "The magnetic order is undecided, since the lowest states are too close to rank with confidence."]}, "run_times": {"this_property": ["r²SCAN relaxation in a fixed cell, 5 runs (24 atoms, 288 k-points, spin-polarised): from 61 s to 1.8 min (both of those: 3 steps) on 16 vCPUs (AMD EPYC), summing to 7.3 min."]}}